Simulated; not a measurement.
{"formula": "Sr2AgBi", "space_group": "Fm-3m", "property": "Seebeck coefficient against doping and temperature", "of": {"carriers": "electrons"}, "method": {"name": "Boltzmann equation at a constant relaxation time, on r²SCAN's bands with spin–orbit coupling and without rVV10", "program": "The DFT code and BoltzTraP2 26.3.1", "known_error": "In our tests on six undoped semimetals at 300 K, it had the wrong sign in four, and missed the measured coefficients by 9 to 177 μV/K. In later tests with the DFT code on ScAs and WSi₂, whose bands overlap by over 1 eV, it had the right signs, and missed their small coefficients by up to 7 μV/K. In our tests on 18 doped crystals with gaps under 1 eV in r²SCAN, it missed 76 measured coefficients by 24 μV/K in the median, and nine in ten by under 100."}, "notes": ["BoltzTraP2 interpolated the bands from 385 k-points that symmetry leaves distinct, and misses further points near the edges by about 1 meV.", "Each mass is that of one parabolic band with as many electrons and the same conductivity or Seebeck coefficient. Those are of the electrons alone, and count the undoped crystal's own among them.", "While one sign of carrier conducts, the coefficient depends on how the relaxation time changes with energy, and not on its length. The second set of values has scattering in proportion to the density of states, which in doped crystals missed measurements by more, nearly always falling short, and sometimes had the wrong sign.", "The highest power factor is sought among the dopings of 10¹⁷ to 10²¹ per cm³ that give the coefficient the carriers' own sign, and leave the Fermi level within 0.5 eV of the gap.", "Doping only moves the Fermi level in the static crystal's bands, which is crude at 10²¹ per cm³. Phonon drag and polarons are left out, and whether the crystal can be so doped or so heated isn't calculated."], "caution": "Some of these results are doubtful; see the notes after them.", "values": {"net_doping_per_cm3": [1e+18, 1e+19, 1e+20, 1e+21], "seebeck_coefficient_microvolt_per_K": {"300 K": [-37, -188, -140, -49], "600 K": [-36, -71, -189, -90], "900 K": [-29, -42, -138, -125]}, "seebeck_coefficient_with_scattering_by_density_of_states_microvolt_per_K": {"300 K": [103, 30, -83, -5], "600 K": [61, 55, -39, -19], "900 K": [45, 43, 15, -33]}, "conductivity_over_relaxation_time_1e18_per_ohm_m_s": {"300 K": [2.1, 2.8, 18, 130], "600 K": [8.9, 9.0, 18, 120], "900 K": [19, 20, 24, 110]}, "undoped_seebeck_coefficient_microvolt_per_K": {"300 K": -12, "600 K": -32, "900 K": -28}, "undoped_seebeck_coefficient_with_scattering_by_density_of_states_microvolt_per_K": {"300 K": 106, "600 K": 62, "900 K": 46}, "undoped_conductivity_over_relaxation_time_1e18_per_ohm_m_s": {"300 K": 2.1, "600 K": 8.9, "900 K": 19}, "undoped_carriers_of_each_sign_per_cm3": {"300 K": 4.3e+18, "600 K": 2.4e+19, "900 K": 6.6e+19}, "fermi_level_above_the_conduction_band_bottom_eV": {"300 K": [-0.05, -0.02, 0.05, 0.23], "600 K": [-0.07, -0.06, 0.02, 0.21], "900 K": [-0.09, -0.08, -0.03, 0.18]}, "conductivity_mass_in_electron_masses": {"300 K": [0.15, 0.15, 0.15, 0.21], "600 K": [0.17, 0.17, 0.18, 0.23], "900 K": [0.21, 0.21, 0.21, 0.26]}, "seebeck_mass_in_electron_masses": {"300 K": [1.2, 1.2, 1.2, 1.7], "600 K": [1.3, 1.3, 1.3, 1.6], "900 K": [1.5, 1.5, 1.5, 1.6]}, "highest_power_factor_over_relaxation_time_1e10_W_per_m_K2_s": {"300 K": 36, "600 K": 110, "900 K": 170}, "doping_at_that_power_factor_per_cm3": {"300 K": 1e+20, "600 K": 5e+20, "900 K": 9e+20}, "seebeck_coefficient_at_that_power_factor_microvolt_per_K": {"300 K": -117, "600 K": -122, "900 K": -133}, "gap_of_these_bands_eV": 0.05}, "structure": {"cell": {"a": 7.978}, "sites": [["Sr", "8c", 0.25, 0.25, 0.25], ["Ag", "4a", 0, 0, 0], ["Bi", "4b", 0.5, 0.5, 0.5]], "relaxed_in": "r²SCAN+rVV10", "starting_structure": "a calculated one from the Alexandria database"}, "ground_state": {"method": "r²SCAN+rVV10", "program": "dft", "energy_above_hull_meV_per_atom": 78, "magnetic_order": "none"}, "notes_on_the_results": {"notes": ["The undoped crystal's own electrons and holes change the coefficient by 10 μV/K or more up to 10¹⁹ per cm³ at 300 K, up to 10²⁰ at 600 K and up to 10²⁰ at 900 K, and the second set's often at heavier doping and lower temperature too. Those values hang on the gap, and on giving electrons and holes the same relaxation time. r²SCAN usually makes a gap too narrow. HSE06 gives these bands a gap of 0.04 eV.", "The bands have a gap of 0.05 eV, against a gap of 0.10 eV without spin–orbit coupling. A narrow gap or an overlap can change much with the method, and these results with it.", "Within 0.3 eV of their bottom, the conduction bands have minima at a point near k = (0.41, 0.01, 0.01) (6 valleys) and at L (4 valleys, 0.11 eV higher). Here k is in the reciprocal axes of the conventional cell. Valleys with a barrier of under 15 meV between them count as one.", "The undoped values hang on the gap, and the coefficient above all on the assumption that electrons and holes have the same relaxation time. At 300, 600 and 900 K the two sets disagree even in its sign, so the bands alone don't settle it.", "The remaining notes are on the crystal's structure and ground state.", "In r²SCAN+rVV10, a gap as narrow as this crystal's is often half the real one, or less."]}, "run_times": {"this_property": ["r²SCAN single point, 2 runs (4 atoms): 5 s (4×4×4 k-mesh) and 6 s (7×7×7 k-mesh) on 4 vCPUs (AMD EPYC).", "r²SCAN single point with band energies, 4 runs (4 atoms, 6×6×6 k-mesh): from 6 s (bands at 26 k-points) to 8 s (bands at 47 k-points) on 4 vCPUs (AMD EPYC), summing to 28 s.", "r²SCAN+SOC single point with band energies, 2 runs (4 atoms, 5×5×5 k-mesh): 28 s (bands at 20 k-points) and 42 s (bands at 68 k-points) on 4 vCPUs (Intel Xeon).", "r²SCAN+SOC single point with band energies, 2 runs (4 atoms, 5×5×5 k-mesh): 6 s (bands at 122 k-points) and 9 s (bands at 199 k-points) on 16 vCPUs.", "BoltzTraP2, band interpolation and Boltzmann transport (4 atoms, 4 bands, 385 irreducible k-points): 12 s on 4 vCPUs (Intel Xeon).", "BoltzTraP2, band interpolation and search for valleys (4 atoms, 4 bands, 385 irreducible k-points): 14 s on 4 vCPUs (Intel Xeon).", "Together these used 13 vCPU-minutes."]}}